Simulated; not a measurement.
{"series": "on α-cristobalite SiO₂(101) with 4.9 single silanols per nm²: first InL₃ binds at O–H and loses L as HL; and in this step H₂O replaces the grafted group's L with OH, releasing HL", "what_changes": "the ligand L", "about": "These values are gathered from the members' own records, and the series may have further members that aren't given here. A pair of members is compared in the methods that have both. The methods disagree on it if two put it in opposite orders, each by more than any stated margin, and it's otherwise too close to tell if one is within that margin. Signs are counted likewise. A percentage is null where the mean size is within the margin. Agreement between methods doesn't show that they're right.", "quantities": [{"quantity": "the barrier from the lowest earlier minimum on the surface to the saddle, in eV", "methods_and_checks": [{"for": ["Cl", "NMe₂", "acac"], "about": "Plane-wave PAW DFT on slabs in VASP 6.6.1, with no zero-point terms. A learned potential proposed the structures, r²SCAN+rVV10 converged them, and any other method is a single point on those. This sort of step missed our check against measurements. Against 4 measured apparent activation energies, of silanes with silica's OH and of water with Al–CH₃, with zero-point terms added, r²SCAN+rVV10 was off by 0.27 eV on average (31% of their mean size), and too low in 2. On the same structures the error was 0.26 eV (30%) in HSE06-D3(BJ), 0.28 eV (33%) in rev-vdW-DF2, 0.48 eV (56%) in RPBE. Of 5 differences over 0.3 eV between those cases, r²SCAN+rVV10 had the right sign in 3, and was off by 0.45 eV (55%) on average. One reference was measured in supercritical CO₂, and one is our slope through two measured rates. No barrier of a metal precursor, or on a nitride, was checked. As a rough test of energies, one molecule's ligand exchanges in r²SCAN+rVV10 released this share of a whole cycle's measured heat, which includes the film's condensation: 72% for Al₂O₃. These checks, and any counts of repeated searches, are from calculations in our DFT code, another code. On our DFT code's structures for 81 cases, VASP's barriers and energies differed from that code's by a mean 0.016 eV in r²SCAN+rVV10 (1.4% of their mean size), by 0.009 eV or less in HSE06-D3(BJ) and RPBE (under 1%), and by 0.031 eV in rev-vdW-DF2 (3%). In the 38 quickest of 64 cases that were repeated whole, r²SCAN+rVV10's values differed by a median 0.013 eV (1%). But three of those searches ended with another path or site, and had values up to fourfold, or 1.5 eV, apart. RPBE has no dispersion term, so can put a state that dispersion binds, as it does a large adsorbed molecule, far too high. The methods' agreement is therefore also counted without it."}, {"for": ["Et"], "about": "Plane-wave PAW DFT on slabs in VASP 6.6.1, with no zero-point terms. A learned potential proposed the structures, r²SCAN+rVV10 converged them, and any other method is a single point on those. This sort of step missed our check against measurements. Against 4 measured apparent activation energies, of silanes with silica's OH and of water with Al–CH₃, with zero-point terms added, r²SCAN+rVV10 was off by 0.27 eV on average (31% of their mean size), and too low in 2. On the same structures the error was 0.26 eV (30%) in HSE06-D3(BJ), 0.28 eV (33%) in rev-vdW-DF2, 0.48 eV (56%) in RPBE. Of 5 differences over 0.3 eV between those cases, r²SCAN+rVV10 had the right sign in 3, and was off by 0.45 eV (55%) on average. One reference was measured in supercritical CO₂, and one is our slope through two measured rates. No barrier of a metal precursor, or on a nitride, was checked. As a rough test of energies, one molecule's ligand exchanges in r²SCAN+rVV10 released this share of a whole cycle's measured heat, which includes the film's condensation: 72% for Al₂O₃. These checks, and any counts of repeated searches, are from calculations in our DFT code, another code. On our DFT code's structures for 81 cases, VASP's barriers and energies differed from that code's by a mean 0.016 eV in r²SCAN+rVV10 (1.4% of their mean size), by 0.009 eV or less in HSE06-D3(BJ) and RPBE (under 1%), and by 0.031 eV in rev-vdW-DF2 (3%). In the 38 quickest of 64 cases that were repeated whole, r²SCAN+rVV10's values differed by a median 0.013 eV (1%). But three of those searches ended with another path or site, and had values up to fourfold, or 1.5 eV, apart. RPBE has no dispersion term, so can put a state that dispersion binds, as it does a large adsorbed molecule, far too high. The methods' agreement is therefore also counted without it. A value “on a cluster” is a hybrid's on the slab, corrected to the named method on a cluster that is cut from it, and so isn't independent of that hybrid's."}], "members": [{"member": "Cl", "r²SCAN+rVV10": 1.34, "HSE06-D3(BJ)": 1.43, "rev-vdW-DF2": 1.27, "RPBE": 1.37}, {"member": "Et", "r²SCAN+rVV10": 1.07, "CCSD(T) on a cluster": 1.32, "HSE06-D3(BJ)": 1.17, "rev-vdW-DF2": 1.03, "RPBE": 1.13, "ωB97M-V on a cluster": 1.3}, {"member": "NMe₂", "note": "Its own record lists a doubt. It counts from a metastable form of the surface, which other members may not.", "HSE06-D3(BJ)": 0.23, "rev-vdW-DF2": 0.23, "RPBE": 0.24}, {"member": "acac", "note": "Its own record lists a doubt. Its largest rise ends at a product far above its lowest.", "r²SCAN+rVV10": 1.05, "HSE06-D3(BJ)": 1.04, "rev-vdW-DF2": 0.95, "RPBE": 0.61}]}, {"quantity": "the largest rise on the whole way from the reactants to the products, any desorption included, in eV", "methods_and_checks": [{"for": ["Cl", "NMe₂", "acac"], "about": "Plane-wave PAW DFT on slabs in VASP 6.6.1, with no zero-point terms. A learned potential proposed the structures, r²SCAN+rVV10 converged them, and any other method is a single point on those. This sort of step missed our check against measurements. Against 4 measured apparent activation energies, of silanes with silica's OH and of water with Al–CH₃, with zero-point terms added, r²SCAN+rVV10 was off by 0.27 eV on average (31% of their mean size), and too low in 2. On the same structures the error was 0.26 eV (30%) in HSE06-D3(BJ), 0.28 eV (33%) in rev-vdW-DF2, 0.48 eV (56%) in RPBE. Of 5 differences over 0.3 eV between those cases, r²SCAN+rVV10 had the right sign in 3, and was off by 0.45 eV (55%) on average. One reference was measured in supercritical CO₂, and one is our slope through two measured rates. No barrier of a metal precursor, or on a nitride, was checked. As a rough test of energies, one molecule's ligand exchanges in r²SCAN+rVV10 released this share of a whole cycle's measured heat, which includes the film's condensation: 72% for Al₂O₃. These checks, and any counts of repeated searches, are from calculations in our DFT code, another code. On our DFT code's structures for 81 cases, VASP's barriers and energies differed from that code's by a mean 0.016 eV in r²SCAN+rVV10 (1.4% of their mean size), by 0.009 eV or less in HSE06-D3(BJ) and RPBE (under 1%), and by 0.031 eV in rev-vdW-DF2 (3%). In the 38 quickest of 64 cases that were repeated whole, r²SCAN+rVV10's values differed by a median 0.013 eV (1%). But three of those searches ended with another path or site, and had values up to fourfold, or 1.5 eV, apart. RPBE has no dispersion term, so can put a state that dispersion binds, as it does a large adsorbed molecule, far too high. The methods' agreement is therefore also counted without it."}, {"for": ["Et"], "about": "Plane-wave PAW DFT on slabs in VASP 6.6.1, with no zero-point terms. A learned potential proposed the structures, r²SCAN+rVV10 converged them, and any other method is a single point on those. This sort of step missed our check against measurements. Against 4 measured apparent activation energies, of silanes with silica's OH and of water with Al–CH₃, with zero-point terms added, r²SCAN+rVV10 was off by 0.27 eV on average (31% of their mean size), and too low in 2. On the same structures the error was 0.26 eV (30%) in HSE06-D3(BJ), 0.28 eV (33%) in rev-vdW-DF2, 0.48 eV (56%) in RPBE. Of 5 differences over 0.3 eV between those cases, r²SCAN+rVV10 had the right sign in 3, and was off by 0.45 eV (55%) on average. One reference was measured in supercritical CO₂, and one is our slope through two measured rates. No barrier of a metal precursor, or on a nitride, was checked. As a rough test of energies, one molecule's ligand exchanges in r²SCAN+rVV10 released this share of a whole cycle's measured heat, which includes the film's condensation: 72% for Al₂O₃. These checks, and any counts of repeated searches, are from calculations in our DFT code, another code. On our DFT code's structures for 81 cases, VASP's barriers and energies differed from that code's by a mean 0.016 eV in r²SCAN+rVV10 (1.4% of their mean size), by 0.009 eV or less in HSE06-D3(BJ) and RPBE (under 1%), and by 0.031 eV in rev-vdW-DF2 (3%). In the 38 quickest of 64 cases that were repeated whole, r²SCAN+rVV10's values differed by a median 0.013 eV (1%). But three of those searches ended with another path or site, and had values up to fourfold, or 1.5 eV, apart. RPBE has no dispersion term, so can put a state that dispersion binds, as it does a large adsorbed molecule, far too high. The methods' agreement is therefore also counted without it. A value “on a cluster” is a hybrid's on the slab, corrected to the named method on a cluster that is cut from it, and so isn't independent of that hybrid's."}], "members": [{"member": "Cl", "r²SCAN+rVV10": 1.75, "HSE06-D3(BJ)": 1.78, "rev-vdW-DF2": 1.63, "RPBE": 1.37}, {"member": "Et", "r²SCAN+rVV10": 1.07, "CCSD(T) on a cluster": 1.32, "HSE06-D3(BJ)": 1.17, "rev-vdW-DF2": 1.03, "RPBE": 1.13, "ωB97M-V on a cluster": 1.3}, {"member": "NMe₂", "note": "Its own record lists a doubt. It counts from a metastable form of the surface, which other members may not.", "r²SCAN+rVV10": 0.92, "HSE06-D3(BJ)": 0.78, "rev-vdW-DF2": 0.77, "RPBE": 0.24}, {"member": "acac", "note": "Its own record lists a doubt. Its largest rise ends at a product far above its lowest.", "r²SCAN+rVV10": 2.46, "HSE06-D3(BJ)": 2.21, "rev-vdW-DF2": 2.11, "RPBE": 0.63}], "agreement": {"margin": 0.03, "all methods but RPBE and CCSD(T) on a cluster and ωB97M-V on a cluster": {"on_each_member's_sign": {"agree": 4, "disagree": 0}, "on_each_pair's_order": {"agree": 6, "disagree": 0}}, "all methods": {"on_each_member's_sign": {"agree": 4, "disagree": 0}, "on_each_pair's_order": {"agree": 4, "disagree": 2}}, "HSE06-D3(BJ) against r²SCAN+rVV10": {"on_each_member's_sign": {"agree": 4, "disagree": 0}, "on_each_pair's_order": {"agree": 6, "disagree": 0}, "mean_difference": -0.065, "mean_absolute_difference_as_percent_of_the_mean_size": 8.4, "mean_absolute_difference_in_changes_between_members_as_percent_of_their_mean_size": 23.0}, "rev-vdW-DF2 against r²SCAN+rVV10": {"on_each_member's_sign": {"agree": 4, "disagree": 0}, "on_each_pair's_order": {"agree": 6, "disagree": 0}, "mean_difference": -0.165, "mean_absolute_difference_as_percent_of_the_mean_size": 10.6, "mean_absolute_difference_in_changes_between_members_as_percent_of_their_mean_size": 18.1}, "RPBE against r²SCAN+rVV10": {"on_each_member's_sign": {"agree": 4, "disagree": 0}, "on_each_pair's_order": {"agree": 4, "disagree": 2}, "mean_difference": -0.708, "mean_absolute_difference_as_percent_of_the_mean_size": 47.6, "mean_absolute_difference_in_changes_between_members_as_percent_of_their_mean_size": 112.6}}}, {"quantity": "the saddle's energy from the gas, in eV", "methods_and_checks": [{"for": ["Cl", "NMe₂", "acac"], "about": "Plane-wave PAW DFT on slabs in VASP 6.6.1, with no zero-point terms. A learned potential proposed the structures, r²SCAN+rVV10 converged them, and any other method is a single point on those. This sort of step missed our check against measurements. Against 4 measured apparent activation energies, of silanes with silica's OH and of water with Al–CH₃, with zero-point terms added, r²SCAN+rVV10 was off by 0.27 eV on average (31% of their mean size), and too low in 2. On the same structures the error was 0.26 eV (30%) in HSE06-D3(BJ), 0.28 eV (33%) in rev-vdW-DF2, 0.48 eV (56%) in RPBE. Of 5 differences over 0.3 eV between those cases, r²SCAN+rVV10 had the right sign in 3, and was off by 0.45 eV (55%) on average. One reference was measured in supercritical CO₂, and one is our slope through two measured rates. No barrier of a metal precursor, or on a nitride, was checked. As a rough test of energies, one molecule's ligand exchanges in r²SCAN+rVV10 released this share of a whole cycle's measured heat, which includes the film's condensation: 72% for Al₂O₃. These checks, and any counts of repeated searches, are from calculations in our DFT code, another code. On our DFT code's structures for 81 cases, VASP's barriers and energies differed from that code's by a mean 0.016 eV in r²SCAN+rVV10 (1.4% of their mean size), by 0.009 eV or less in HSE06-D3(BJ) and RPBE (under 1%), and by 0.031 eV in rev-vdW-DF2 (3%). In the 38 quickest of 64 cases that were repeated whole, r²SCAN+rVV10's values differed by a median 0.013 eV (1%). But three of those searches ended with another path or site, and had values up to fourfold, or 1.5 eV, apart. RPBE has no dispersion term, so can put a state that dispersion binds, as it does a large adsorbed molecule, far too high. The methods' agreement is therefore also counted without it."}, {"for": ["Et"], "about": "Plane-wave PAW DFT on slabs in VASP 6.6.1, with no zero-point terms. A learned potential proposed the structures, r²SCAN+rVV10 converged them, and any other method is a single point on those. This sort of step missed our check against measurements. Against 4 measured apparent activation energies, of silanes with silica's OH and of water with Al–CH₃, with zero-point terms added, r²SCAN+rVV10 was off by 0.27 eV on average (31% of their mean size), and too low in 2. On the same structures the error was 0.26 eV (30%) in HSE06-D3(BJ), 0.28 eV (33%) in rev-vdW-DF2, 0.48 eV (56%) in RPBE. Of 5 differences over 0.3 eV between those cases, r²SCAN+rVV10 had the right sign in 3, and was off by 0.45 eV (55%) on average. One reference was measured in supercritical CO₂, and one is our slope through two measured rates. No barrier of a metal precursor, or on a nitride, was checked. As a rough test of energies, one molecule's ligand exchanges in r²SCAN+rVV10 released this share of a whole cycle's measured heat, which includes the film's condensation: 72% for Al₂O₃. These checks, and any counts of repeated searches, are from calculations in our DFT code, another code. On our DFT code's structures for 81 cases, VASP's barriers and energies differed from that code's by a mean 0.016 eV in r²SCAN+rVV10 (1.4% of their mean size), by 0.009 eV or less in HSE06-D3(BJ) and RPBE (under 1%), and by 0.031 eV in rev-vdW-DF2 (3%). In the 38 quickest of 64 cases that were repeated whole, r²SCAN+rVV10's values differed by a median 0.013 eV (1%). But three of those searches ended with another path or site, and had values up to fourfold, or 1.5 eV, apart. RPBE has no dispersion term, so can put a state that dispersion binds, as it does a large adsorbed molecule, far too high. The methods' agreement is therefore also counted without it. A value “on a cluster” is a hybrid's on the slab, corrected to the named method on a cluster that is cut from it, and so isn't independent of that hybrid's."}], "members": [{"member": "Cl", "r²SCAN+rVV10": 0.38, "HSE06-D3(BJ)": 0.52, "rev-vdW-DF2": 0.39, "RPBE": 0.89}, {"member": "Et", "r²SCAN+rVV10": 0.28, "CCSD(T) on a cluster": 0.58, "HSE06-D3(BJ)": 0.41, "rev-vdW-DF2": 0.36, "RPBE": 0.67, "ωB97M-V on a cluster": 0.54}, {"member": "NMe₂", "note": "Its own record lists a doubt. It counts from a metastable form of the surface, which other members may not.", "r²SCAN+rVV10": -0.66, "HSE06-D3(BJ)": -0.51, "rev-vdW-DF2": -0.52, "RPBE": -0.06}, {"member": "acac", "note": "Its own record lists a doubt. Its largest rise ends at a product far above its lowest.", "r²SCAN+rVV10": 0.1, "HSE06-D3(BJ)": 0.18, "rev-vdW-DF2": 0.1, "RPBE": 0.29}], "agreement": {"margin": 0.03, "all methods but RPBE and CCSD(T) on a cluster and ωB97M-V on a cluster": {"on_each_member's_sign": {"agree": 4, "disagree": 0}, "on_each_pair's_order": {"agree": 5, "disagree": 0, "too_close_to_tell": 1}}, "all methods": {"on_each_member's_sign": {"agree": 4, "disagree": 0}, "on_each_pair's_order": {"agree": 5, "disagree": 0, "too_close_to_tell": 1}}, "HSE06-D3(BJ) against r²SCAN+rVV10": {"on_each_member's_sign": {"agree": 4, "disagree": 0}, "on_each_pair's_order": {"agree": 6, "disagree": 0}, "mean_difference": 0.125, "mean_absolute_difference_as_percent_of_the_mean_size": 35.2, "mean_absolute_difference_in_changes_between_members_as_percent_of_their_mean_size": 6.7}, "rev-vdW-DF2 against r²SCAN+rVV10": {"on_each_member's_sign": {"agree": 4, "disagree": 0}, "on_each_pair's_order": {"agree": 5, "disagree": 0, "too_close_to_tell": 1}, "mean_difference": 0.0575, "mean_absolute_difference_as_percent_of_the_mean_size": 16.2, "mean_absolute_difference_in_changes_between_members_as_percent_of_their_mean_size": 14.8}, "RPBE against r²SCAN+rVV10": {"on_each_member's_sign": {"agree": 4, "disagree": 0}, "on_each_pair's_order": {"agree": 6, "disagree": 0}, "mean_difference": 0.423, "mean_absolute_difference_as_percent_of_the_mean_size": 119.0, "mean_absolute_difference_in_changes_between_members_as_percent_of_their_mean_size": 40.9}}}, {"quantity": "the adsorption energy, in eV"}, {"quantity": "the reaction energy, in eV", "methods_and_checks": [{"for": ["Cl", "NMe₂", "acac"], "about": "Plane-wave PAW DFT on slabs in VASP 6.6.1, with no zero-point terms. A learned potential proposed the structures, r²SCAN+rVV10 converged them, and any other method is a single point on those. This sort of step missed our check against measurements. Against 4 measured apparent activation energies, of silanes with silica's OH and of water with Al–CH₃, with zero-point terms added, r²SCAN+rVV10 was off by 0.27 eV on average (31% of their mean size), and too low in 2. On the same structures the error was 0.26 eV (30%) in HSE06-D3(BJ), 0.28 eV (33%) in rev-vdW-DF2, 0.48 eV (56%) in RPBE. Of 5 differences over 0.3 eV between those cases, r²SCAN+rVV10 had the right sign in 3, and was off by 0.45 eV (55%) on average. One reference was measured in supercritical CO₂, and one is our slope through two measured rates. No barrier of a metal precursor, or on a nitride, was checked. As a rough test of energies, one molecule's ligand exchanges in r²SCAN+rVV10 released this share of a whole cycle's measured heat, which includes the film's condensation: 72% for Al₂O₃. These checks, and any counts of repeated searches, are from calculations in our DFT code, another code. On our DFT code's structures for 81 cases, VASP's barriers and energies differed from that code's by a mean 0.016 eV in r²SCAN+rVV10 (1.4% of their mean size), by 0.009 eV or less in HSE06-D3(BJ) and RPBE (under 1%), and by 0.031 eV in rev-vdW-DF2 (3%). In the 38 quickest of 64 cases that were repeated whole, r²SCAN+rVV10's values differed by a median 0.013 eV (1%). But three of those searches ended with another path or site, and had values up to fourfold, or 1.5 eV, apart. RPBE has no dispersion term, so can put a state that dispersion binds, as it does a large adsorbed molecule, far too high. The methods' agreement is therefore also counted without it."}, {"for": ["Et"], "about": "Plane-wave PAW DFT on slabs in VASP 6.6.1, with no zero-point terms. A learned potential proposed the structures, r²SCAN+rVV10 converged them, and any other method is a single point on those. This sort of step missed our check against measurements. Against 4 measured apparent activation energies, of silanes with silica's OH and of water with Al–CH₃, with zero-point terms added, r²SCAN+rVV10 was off by 0.27 eV on average (31% of their mean size), and too low in 2. On the same structures the error was 0.26 eV (30%) in HSE06-D3(BJ), 0.28 eV (33%) in rev-vdW-DF2, 0.48 eV (56%) in RPBE. Of 5 differences over 0.3 eV between those cases, r²SCAN+rVV10 had the right sign in 3, and was off by 0.45 eV (55%) on average. One reference was measured in supercritical CO₂, and one is our slope through two measured rates. No barrier of a metal precursor, or on a nitride, was checked. As a rough test of energies, one molecule's ligand exchanges in r²SCAN+rVV10 released this share of a whole cycle's measured heat, which includes the film's condensation: 72% for Al₂O₃. These checks, and any counts of repeated searches, are from calculations in our DFT code, another code. On our DFT code's structures for 81 cases, VASP's barriers and energies differed from that code's by a mean 0.016 eV in r²SCAN+rVV10 (1.4% of their mean size), by 0.009 eV or less in HSE06-D3(BJ) and RPBE (under 1%), and by 0.031 eV in rev-vdW-DF2 (3%). In the 38 quickest of 64 cases that were repeated whole, r²SCAN+rVV10's values differed by a median 0.013 eV (1%). But three of those searches ended with another path or site, and had values up to fourfold, or 1.5 eV, apart. RPBE has no dispersion term, so can put a state that dispersion binds, as it does a large adsorbed molecule, far too high. The methods' agreement is therefore also counted without it. A value “on a cluster” is a hybrid's on the slab, corrected to the named method on a cluster that is cut from it, and so isn't independent of that hybrid's."}], "members": [{"member": "Cl", "r²SCAN+rVV10": 0.73, "HSE06-D3(BJ)": 0.8, "rev-vdW-DF2": 0.69, "RPBE": 0.67}, {"member": "Et", "r²SCAN+rVV10": -0.95, "HSE06-D3(BJ)": -0.86, "rev-vdW-DF2": -0.86, "RPBE": -1.15}, {"member": "NMe₂", "note": "Its own record lists a doubt. It counts from a metastable form of the surface, which other members may not.", "r²SCAN+rVV10": -0.18, "HSE06-D3(BJ)": -0.16, "rev-vdW-DF2": -0.13, "RPBE": -0.49}, {"member": "acac", "note": "Its own record lists a doubt. Its largest rise ends at a product far above its lowest.", "r²SCAN+rVV10": 0.93, "HSE06-D3(BJ)": 0.88, "rev-vdW-DF2": 0.82, "RPBE": 0.04}], "agreement": {"margin": 0.03, "all methods but RPBE": {"on_each_member's_sign": {"agree": 4, "disagree": 0}, "on_each_pair's_order": {"agree": 6, "disagree": 0}}, "all methods": {"on_each_member's_sign": {"agree": 4, "disagree": 0}, "on_each_pair's_order": {"agree": 5, "disagree": 1}}, "HSE06-D3(BJ) against r²SCAN+rVV10": {"on_each_member's_sign": {"agree": 4, "disagree": 0}, "on_each_pair's_order": {"agree": 6, "disagree": 0}, "mean_difference": 0.0325, "mean_absolute_difference_as_percent_of_the_mean_size": 8.2, "mean_absolute_difference_in_changes_between_members_as_percent_of_their_mean_size": 7.2}, "rev-vdW-DF2 against r²SCAN+rVV10": {"on_each_member's_sign": {"agree": 4, "disagree": 0}, "on_each_pair's_order": {"agree": 6, "disagree": 0}, "mean_difference": -0.0025, "mean_absolute_difference_as_percent_of_the_mean_size": 10.4, "mean_absolute_difference_in_changes_between_members_as_percent_of_their_mean_size": 10.5}, "RPBE against r²SCAN+rVV10": {"on_each_member's_sign": {"agree": 4, "disagree": 0}, "on_each_pair's_order": {"agree": 5, "disagree": 1}, "mean_difference": -0.365, "mean_absolute_difference_as_percent_of_the_mean_size": 52.3, "mean_absolute_difference_in_changes_between_members_as_percent_of_their_mean_size": 39.7}}}]}